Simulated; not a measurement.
{"formula": "ZnP2", "space_group": "Pna2_1", "property": "Seebeck coefficient against doping and temperature", "of": {"carriers": "electrons"}, "method": {"name": "Boltzmann equation at a constant relaxation time, on HSE06's bands with spin–orbit coupling, as our own script fitted them to its levels and r²SCAN's", "program": "The DFT code and BoltzTraP2 26.3.1", "known_error": "In our only tests with gaps over 1 eV in r²SCAN, on three oxides and TiCoSb, whose gaps reach 2.2 eV, it fell short of all 14 measured coefficients, typically by a third. Our checks add no k-points between the lines that a note describes, so a value can occasionally be off by several times what they show, above all where many bands cross near an edge, as in a supercell."}, "notes": ["Each mass is that of one parabolic band with as many electrons and the same conductivity or Seebeck coefficient.", "The values without an axis are for grains of all orientations side by side.", "While one sign of carrier conducts, the coefficient depends on how the relaxation time changes with energy, and not on its length. The second set of values has scattering in proportion to the density of states, which in doped crystals missed measurements by more, nearly always falling short, and sometimes had the wrong sign.", "The highest power factor is sought among the dopings of 10¹⁷ to 10²¹ per cm³ that give the coefficient the carriers' own sign, and leave the Fermi level within 0.5 eV of the gap.", "Doping only moves the Fermi level in the static crystal's bands, which is crude at 10²¹ per cm³. Phonon drag and polarons are left out, and whether the crystal can be so doped or so heated isn't calculated.", "The remaining notes are on the crystal's structure and ground state.", "The gap in r²SCAN is typically 20 to 30% too narrow, by our tests."], "values": {"net_doping_per_cm3": [1e+18, 1e+19, 1e+20, 1e+21], "seebeck_coefficient_microvolt_per_K": {"300 K": [-517, -321, -141, -42], "600 K": [-614, -416, -226, -77], "900 K": [-670, -472, -277, -107]}, "seebeck_coefficient_with_scattering_by_density_of_states_microvolt_per_K": {"300 K": [-465, -270, -94, -33], "600 K": [-556, -359, -172, -54], "900 K": [-614, -416, -225, -74]}, "seebeck_coefficient_by_axis_microvolt_per_K": {"a": {"300 K": [-524, -328, -149, -27], "600 K": [-612, -414, -222, -55], "900 K": [-656, -457, -261, -78]}, "b": {"300 K": [-520, -324, -144, -43], "600 K": [-615, -417, -227, -80], "900 K": [-671, -473, -279, -111]}, "c": {"300 K": [-511, -314, -133, -49], "600 K": [-613, -416, -228, -87], "900 K": [-676, -478, -285, -116]}}, "conductivity_over_relaxation_time_1e18_per_ohm_m_s": {"300 K": [0.054, 0.53, 4.9, 37], "600 K": [0.046, 0.46, 4.4, 36], "900 K": [0.041, 0.41, 4.0, 34]}, "conductivity_over_relaxation_time_by_axis_1e18_per_ohm_m_s": {"a": {"300 K": [0.038, 0.38, 3.6, 25], "600 K": [0.033, 0.33, 3.2, 23], "900 K": [0.029, 0.29, 2.8, 21]}, "b": {"300 K": [0.057, 0.56, 5.3, 40], "600 K": [0.049, 0.49, 4.7, 39], "900 K": [0.044, 0.44, 4.3, 38]}, "c": {"300 K": [0.067, 0.66, 5.9, 46], "600 K": [0.055, 0.55, 5.2, 46], "900 K": [0.05, 0.5, 4.9, 45]}}, "fermi_level_above_the_conduction_band_bottom_eV": {"300 K": [-0.09, -0.03, 0.05, 0.24], "600 K": [-0.24, -0.12, 0.01, 0.23], "900 K": [-0.42, -0.24, -0.05, 0.22]}, "conductivity_mass_in_electron_masses": {"300 K": [0.52, 0.53, 0.57, 0.76], "600 K": [0.62, 0.62, 0.64, 0.79], "900 K": [0.69, 0.69, 0.71, 0.82]}, "seebeck_mass_in_electron_masses": {"300 K": [1.2, 1.2, 1.2, 1.4], "600 K": [1.3, 1.3, 1.3, 1.3], "900 K": [1.3, 1.3, 1.3, 1.3]}, "highest_power_factor_over_relaxation_time_1e10_W_per_m_K2_s": {"300 K": 9.8, "600 K": 27, "900 K": 44}, "doping_at_that_power_factor_per_cm3": {"300 K": 9e+19, "600 K": 4e+20, "900 K": 5e+20}, "seebeck_coefficient_at_that_power_factor_microvolt_per_K": {"300 K": -148, "600 K": -138, "900 K": -154}, "gap_of_these_bands_eV": 2.17}, "structure": {"cell": {"a": 9.228, "b": 5.108, "c": 5.005}, "sites": [["Zn", "4a", 0.1481, 0.0969, 0], ["P", "4a", 0.0034, 0.7414, 0.156], ["P", "4a", 0.132, 0.4306, 0.3354]], "relaxed_in": "r²SCAN", "starting_structure": "a calculated one from the Alexandria database"}, "ground_state": {"method": "r²SCAN", "program": "dft", "energy_above_hull_meV_per_atom": 0, "magnetic_order": "none"}, "notes_on_the_results": {"notes": ["The bands are r²SCAN's, corrected by a fit to HSE06's own levels at 49 k-points. Near the edges the fit misses a point that is left out of it by about 4 meV, on average.", "The bands have a gap of 2.17 eV, against a gap of 1.66 eV in r²SCAN with spin–orbit coupling.", "Within 0.3 eV of their bottom, the conduction bands have minima at a point near k = (0.5, 0.11, 0.08) (4 valleys). Here k is in the reciprocal axes of the conventional cell. Valleys with a barrier of under 15 meV between them count as one. Where two bands cross, the interpolation can make the crossing look like a valley.", "The sums count the calculated bands' states within 1.2 eV of the band edges, with BoltzTraP2's limit on the Fermi function's argument (fd._FD_XMAX) set to 60. For the second set, our script finds the mean squared velocity at each energy in bins of 0.005 meV, on up to eight randomly shifted k-meshes.", "BoltzTraP2 interpolated the bands from 1,273 k-points that symmetry leaves distinct, and misses further points near the edges by about 1 meV. The crystal's lattice planes lie up to 9.2 Å apart, so each k-point near a band edge was put on a line of 12 across the zone, at right angles to those planes. As a check, the sums were repeated with lines of half as many, and with a Fourier series that is smoother from one line to the next, each time with other random shifts. That changes the given tables of Seebeck coefficients and conductivities by 2% or less, with a coefficient's size taken as at least 86 μV/K and at most 500."]}, "run_times": {"this_property": ["r²SCAN+SOC single point with band energies, 10 runs (12 atoms, 48 k-points): from 10 s (bands at 8 k-points) to 45 s (bands at 126 k-points) on 16 vCPUs, summing to 3.8 min.", "Gaussian-process model of a hybrid's correction to the bands, 3 runs: 3 to 5 s each on 4 vCPUs (AMD EPYC), summing to 12 s.", "HSE06+SOC single point with band energies, 2 runs (12 atoms, 18 k-points, light settings): 1.9 min (bands at 18 k-points) and 2.7 min (bands at 23 k-points) on 16 vCPUs (AMD EPYC).", "r²SCAN+SOC single point with band energies, 5 runs (12 atoms, 48 k-points, bands at 151 k-points): 86 s to 3.2 min each on 16 vCPUs (Intel Xeon), summing to 12 min.", "BoltzTraP2, band interpolation and Boltzmann transport, 3 runs (12 atoms, 22 bands): from 40 s to 67 s (both of those: 1,273 irreducible k-points) on 4 vCPUs (AMD EPYC), summing to 2.8 min.", "BoltzTraP2, band interpolation and search for valleys (12 atoms, 22 bands, 524 irreducible k-points): 19 s on 4 vCPUs (AMD EPYC).", "Together these used 5.6 vCPU-hours."]}}